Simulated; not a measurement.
{"formula": "Pr3Si6N11", "space_group": "P4bm", "property": "piezoelectric response", "method": {"name": "r²SCAN, from the Berry phases and stresses of strained cells, the Born charges and the vibrations at Γ, at 0 K", "program": "our DFT code", "known_error": "In our tests of r²SCAN on three crystals like wurtzite, d₃₃ was 2 to 20% from the measured one, and a soft crystal's coefficients, or those whose electrons' and atoms' parts largely cancel, can be much further off; none of those tests used our PAW files with 4f in the core."}, "notes": ["The coefficients are the independent ones of one domain, in Voigt's notation, with x along a and y in the plane of a and b. e is for a held strain, and d for a free crystal. Both change sign in the inverted crystal.", "The remaining notes are on the crystal's structure and ground state.", "Pr is calculated as trivalent, with its 4f electrons held in the core, so their moment and levels are left out. Its PAW file is pslibrary's, regenerated with an added f projector that was set by agreement with VASP.", "The gap in r²SCAN is usually too narrow, but the 4f levels that are left out, above all Pr's and Tb's, can really lie inside a wide gap, and make the real one narrower still."], "caution": "Some of these results are doubtful; see the notes after them.", "values": {"largest_longitudinal_e_C_per_m2": 1.52, "largest_longitudinal_d_pC_per_N": 5.2, "largest_shear_d_pC_per_N": 5.4, "size_of_hydrostatic_d_pC_per_N": 5.1, "largest_longitudinal_g_mV_m_per_N": 47.5, "largest_thickness_coupling_k2_percent": 7.2, "largest_shear_thickness_coupling_k2_percent": 2.4, "largest_clamped_film_e31f_C_per_m2": 0.02, "largest_harvesting_figure_GPa": 0.01, "e_C_per_m2": {"e15": -0.52, "e31": -0.37, "e33": -1.52}, "d_pC_per_N": {"d15": -5.4, "d31": 0.0, "d33": -5.2}, "elastic_constants_GPa": {"C11": 314, "C12": 133, "C13": 73.1, "C33": 293, "C44": 95.3, "C66": 146}}, "structure": {"cell": {"a": 10.131, "c": 4.861}, "sites": [["Pr", "2a", 0, 0, 0], ["Pr", "4c", 0.1817, 0.6817, 0.0173], ["Si", "4c", 0.383, 0.883, 0.0502], ["Si", "8d", 0.0788, 0.2093, 0.5404], ["N", "2b", 0.5, 0, 0.0774], ["N", "4c", 0.3464, 0.8464, 0.7046], ["N", "8d", 0.0754, 0.2312, 0.188], ["N", "8d", 0.0797, 0.8211, 0.6489]], "relaxed_in": "r²SCAN", "starting_structure": "a measured one from the Crystallography Open Database"}, "ground_state": {"method": "r²SCAN", "program": "our DFT code", "energy_above_hull_meV_per_atom": 0, "magnetic_order_without_4f_moments": "none"}, "notes_on_the_results": {"notes": ["The longitudinal e is largest in size along c, at −1.52 C/m². Of that, +0.51 comes from the electrons with the atoms held, and −2.03 from the atoms' shifts.", "A plate's most nearly longitudinal thickness vibration has a coupling k² of up to 7.2%, with the plate's normal along c. Along it, the static permittivity with the cell held is 11.5, and the stiffness against stretching is 293 GPa. A shear thickness vibration's k² is up to 2.4%, with the normal along (x, y, z) = (0.65, 0.65, 0.39). Its motion is along (x, y, z) = (−0.20, −0.20, 0.96), with an e of 0.56 C/m² in size and a stiffness at zero field of 109 GPa. The static permittivity along that normal is 13.3.", "In a film that its substrate holds in the plane, the transverse coefficient e₃₁,f, which is the charge on its faces for a stretch in the plane, is up to 0.02 C/m² in size, with the film's normal along (x, y, z) = (0.77, 0.00, 0.63). The harvesting figure e₃₁,f²/ε is under 0.1 GPa.", "In size, the largest longitudinal d is 5.2 pC/N, along c. The largest voltage coefficient g of a plate with electrodes on its faces, which is d over the free crystal's permittivity, both along its normal, is 47.5 mV m/N, along c. The largest shear coefficient of any cut is 5.4 pC/N in size, with the field along any direction normal to c, and the shear in a plane that contains the field. The hydrostatic coefficient, which is the polarisation that an equal pressure on all sides gives, is 5.1 pC/N in size. For a field along the polar axis, in whichever sense gives the larger result, the least of the three principal strain coefficients is 0.0 pC/N. That is no further from zero than its error of 0.8 pC/N, so its sign isn't settled."]}, "run_times": {"this_property": ["Our DFT code, r²SCAN DFPT Γ-point phonons, permittivity and Born charges with their ground state (40 atoms, 24 k-points, 96-point k-mesh for the field's response in a reduced basis): 23 min on 16 vCPUs (Intel Xeon).", "Our DFT code, r²SCAN single point with Berry-phase polarisation (40 atoms, 45 k-points): 41 s on 4 vCPUs (Intel Xeon).", "Our DFT code, r²SCAN single point with Berry-phase polarisation, 4 runs (40 atoms, 45 k-points): 13 to 34 s each on 16 vCPUs, summing to 97 s.", "Together these used 6.5 vCPU-hours."]}}